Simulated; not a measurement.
{"formula": "SrPd4In6", "space_group": "I-42m", "property": "plasma frequency and Fermi velocity", "method": {"name": "r²SCAN", "program": "The DFT code and BoltzTraP2 26.3.1", "known_error": "In our tests on 28 metals, its plasma frequencies missed the measured ones by 13% in the median and were mostly too high, most of all in the magnets Fe and FeSn, at 1.7 and 2.6 times the measured."}, "notes": ["BoltzTraP2 interpolated the bands from 550 irreducible k-points. The sums over the Fermi surface are at 300 K, without spin–orbit coupling. The plasma frequency is Drude's, unscreened. All electrons are taken to have one mean free path λ, which isn't calculated. Correlations that make electrons heavier are left out."], "values": {"plasma_frequency_eV": 3.5, "rms_fermi_velocity_1e5_m_per_s": 4.43, "resistivity_times_mean_free_path_1e-16_ohm_m2": 19.0, "lowest_plasma_frequency_eV": 3.37, "highest_plasma_frequency_eV": 3.57, "resistivity_times_mean_free_path_along_best_axis_1e-16_ohm_m2": 18.4, "resistivity_times_mean_free_path_along_worst_axis_1e-16_ohm_m2": 20.4}, "structure": {"cell": {"a": 7.038, "c": 9.997}, "sites": [["Sr", "2a", 0, 0, 0], ["Pd", "8i", 0.1729, 0.1729, 0.4228], ["In", "4c", 0, 0.5, 0], ["In", "8i", 0.177, 0.177, 0.7033]], "relaxed_in": "r²SCAN", "starting_structure": "a calculated one from the Alexandria database"}, "ground_state": {"method": "r²SCAN", "program": "dft", "energy_above_hull_meV_per_atom": 33, "magnetic_order": "none"}, "notes_on_the_results": {"notes": ["The plasma frequency is 3.57 eV in the ab plane and 3.37 along c, with a root mean square of 3.50. On their own k-mesh, these sums have 0.54 states per eV and atom at the Fermi level.", "The resistivity times λ is 18.4 × 10⁻¹⁶ Ω m² in the ab plane and 20.4 along c, with a harmonic mean of 19.0."]}, "run_times": {"this_property": ["r²SCAN single point with band energies (11 atoms, 200 k-points, bands at 40 k-points): 34 s on 4 vCPUs (AMD EPYC).", "r²SCAN single point with band energies, 6 runs (11 atoms, 200 k-points): from 20 s (bands at 102 k-points) to 54 s (bands at 550 k-points) on 16 vCPUs, summing to 4.0 min.", "BoltzTraP2, band interpolation and Boltzmann transport, 4 runs (11 atoms, 6 bands): from 4 s (40 irreducible k-points) to 8 s (550 irreducible k-points) on 4 vCPUs (AMD EPYC), summing to 23 s.", "Together these used 67 vCPU-minutes."]}}